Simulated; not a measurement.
{"formula": "GaCrSe3", "space_group": "Pnma", "property": "band gap and magnetic moments under pressure", "method": {"name": "r²SCAN, from cells of slightly less and more volume with the shape and atoms relaxed, at 0 K", "program": "dft", "known_error": "In our tests of r²SCAN on nine mostly stiff crystals without moments, the gap's dE/d ln V was on average 1.0 eV from the measured one and its dE/dP 7 meV per GPa, though a soft crystal's error per GPa can be many times that, and those tests say nothing of a magnet's slopes."}, "notes": ["The remaining notes are on the crystal's structure and ground state.", "r²SCAN can choose the wrong magnetic order, or give one to a crystal that really has none."], "caution": "Some of these results are doubtful; see the notes after them.", "structure": {"cell": {"a": 10.268, "b": 3.762, "c": 12.494}, "sites": [["Ga", "4c", 0.2344, 0.25, 0.2066], ["Cr", "4c", 0.4032, 0.25, 0.89], ["Se", "4c", 0.2655, 0.25, 0.3955], ["Se", "4c", 0.4091, 0.25, 0.6817], ["Se", "4c", 0.4271, 0.25, 0.0952]], "relaxed_in": "r²SCAN", "starting_structure": "a measured one from the Crystallography Open Database"}, "values": {"gap_slope_with_pressure_meV_per_GPa": 7.0, "gap_slope_with_log_volume_eV": -0.24, "least_direct_gap_slope_with_log_volume_eV": -0.22, "log_moment_slope_with_log_volume": 0.33, "hydrostatic_bulk_modulus_GPa": 34.7}, "ground_state": {"method": "r²SCAN", "program": "dft", "energy_above_hull_meV_per_atom": 0, "band_gap_eV": 1.42, "magnetic_order": "antiferromagnetic"}, "notes_on_the_results": {"notes": ["With 2% less and more volume (steps of 0.02 in ln V), and the shape and atoms relaxed, in the same magnetic order, the pressure changes by +0.73 and −0.66 GPa, which is a bulk modulus of 34.7 GPa. Each 1% of volume changes a by 0.47%, b by 0.20% and c by 0.33%.", "The r²SCAN gap changes by +4 meV when squeezed and by −6 meV when stretched, so dE/d ln V is −0.24 eV and dE/dP is 7.0 meV per GPa.", "The least direct gap changes by +4 meV when squeezed and by −4 meV when stretched, so its dE/d ln V is −0.22 eV and its dE/dP is 6.3 meV per GPa.", "The integral of the spin density's size, which is 0.73 μB per atom, changes by −0.66% when squeezed and by +0.67% when stretched, so d ln m/d ln V is 0.33.", "A slope of under 1 eV in the volume is within the method's error, so even its sign is unsure.", "The remaining notes are on the crystal's structure and ground state.", "Without a U, the gap in r²SCAN of a compound with moments on an open d shell can be several times too narrow."]}, "run_times": {"this_property": ["r²SCAN relaxation in a fixed cell, 8 runs (20 atoms, 84 k-points, spin-polarised): from 39 s (2 steps) to 95 s (5 steps) on 16 vCPUs (AMD EPYC), summing to 8.8 min.", "r²SCAN single point with band energies, 3 runs (20 atoms, 84 k-points, spin-polarised): from 32 s to 45 s (both of those: bands at 34 k-points) on 16 vCPUs (AMD EPYC), summing to 2.0 min.", "Together these used 2.9 vCPU-hours."]}}